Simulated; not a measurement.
{"formula": "MgSb2Se4", "space_group": "C2/m", "property": "refractive index and optical absorption", "method": {"name": "r²SCAN+rVV10 by independent particles, moved to HSE06's gap, without excitons, local fields, phonons or spin–orbit coupling", "program": "dft", "known_error": "In our tests on 54 crystals with direct gaps over 1.2 eV, it missed the refractive index measured below the gap by 3% on average, while Abbe numbers were about a quarter too high, and absorption near the edge was often only half the measured."}, "notes": ["If p, d or f levels of Sb form a band edge, spin–orbit coupling mixes them, which can brighten a weak or forbidden transition, though not one that parity forbids, and can shrink the spread between polarisations.", "Coordinates of k are in the reciprocal axes of the conventional cell.", "The remaining notes are on the crystal's structure and ground state.", "Without spin–orbit coupling, a narrow gap in r²SCAN+rVV10 of a compound of Sb, Te, Hg or Tl can be too wide as well as too narrow."], "caution": "Some of these results are doubtful; see the notes after them.", "values": {"refractive_index_at_long_wavelengths": 3.81, "electronic_permittivity": 14.5, "refractive_index_at_589_nm": 4.82, "refractive_index_at_589_nm_by_polarisation": {"at 39° from a": 4.25, "along b": 5.05, "at 12° from c": 5.13}, "birefringence_at_long_wavelengths": 0.31, "birefringence_at_589_nm": 0.885, "abbe_number": null, "onset_of_direct_absorption_at_1_per_μm_eV": 1.29, "onset_above_band_gap_eV": 0.38, "onset_of_direct_absorption_at_10_per_μm_eV": 1.77, "direct_absorption_at_589_nm_per_μm": 17, "efficiency_of_an_ideal_solar_cell_0.5_μm_thick_by_direct_absorption_percent": 22.7}, "structure": {"cell": {"a": 14.539, "b": 3.996, "c": 6.963, "beta": 116.18}, "sites": [["Mg", "2a", 0, 0, 0], ["Sb", "4i", 0.2712, 0, 0.2803], ["Se", "4i", 0.1158, 0, 0.4485], ["Se", "4i", 0.3811, 0, 0.0304]], "relaxed_in": "r²SCAN+rVV10", "starting_structure": "a calculated one from the Alexandria database"}, "ground_state": {"method": "r²SCAN+rVV10", "program": "dft", "energy_above_hull_meV_per_atom": 75, "magnetic_order": "none"}, "notes_on_the_results": {"notes": ["Every transition is moved up by 0.20 eV, which makes the least direct gap 1.01 eV, as in HSE06. The band gap in HSE06 is 0.91 eV, and without phonons nothing is absorbed between the two.", "The transition across r²SCAN+rVV10's least direct gap, at the zone-boundary point k = (1, 0, 0), is weak: its Kane energy 2|p|²/m is 0.90 eV, as a mean over polarisations. The first transition at that point whose mean Kane energy is 1 eV or more lies 1.14 eV higher.", "Some polarisation reaches 1 per μm at 1.06 eV, and at 1.42 eV all of them do, a spread of 0.36 eV. The first polarisation lies perpendicular to the bc plane and the last along b, 90° apart.", "Up to 8 eV, the mean ε₂, smoothed by 0.1 eV, has a peak of 23 at 3.5 eV.", "Light of 589 nm lies above the direct gap, so the index there is the real part of a complex one, which we haven't tested and which can change fast with the wavelength. The mean index rises by 0.0960 from 656 to 486 nm, for an Abbe number of 39.9, which doesn't count, since the crystal absorbs at or near those wavelengths.", "Sunlight (AM1.5G) offers 52.1 mA/cm² above the band gap of 0.91 eV, of which a film 500 nm thick on a mirror, with no reflection at its front, absorbs 40.2 by direct transitions. With only the radiative loss of a perfect absorber with that gap, a film's efficiency would be 22.7%.", "Spin–orbit coupling, which is left out, narrows the least direct gap by 0.10 eV, and may move the onsets by as much.", "The onsets share the error of HSE06's gap. In our tests on 27 semiconductors to which it gave under 1 eV, HSE06 missed the measured gap by 0.2 eV on average.", "The remaining notes are on the crystal's structure and ground state.", "Another structure of this formula, one built by analogy with a form of CdSb₂Se₄, in space group C2/m too but with its atoms arranged differently, lies 65 meV per atom below the crystal."]}, "run_times": {"this_property": ["HSE06 single point with band energies (7 atoms, 80 k-points, bands at 8 k-points): 16 s on 16 vCPUs (AMD EPYC).", "r²SCAN+rVV10 single point with independent-particle optics (7 atoms, 200 k-points, 100-point k-mesh for the optics, 86 bands, k·p interpolation between the k-points): 45 s on 4 vCPUs (AMD EPYC).", "r²SCAN+rVV10 single point with independent-particle optics (7 atoms, 200 k-points, 1 k-point for the optics, 12 empty bands): 24 s on 4 vCPUs (AMD EPYC).", "Together these used 8.9 vCPU-minutes."]}}